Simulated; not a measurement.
{"formula": "SrRuO3", "space_group": "Cm", "property": "surface energy and band edges", "of": {"face": "(1 0 0)", "terminations": ["Ru, with Sr at 0.92 Å beneath it as cut", "2 O, with Ru at 0.12 Å beneath it as cut"]}, "method": {"name": "r²SCAN on a slab, with HSE06 for the band edges that are marked so", "program": "dft", "known_error": "Magnets with a gap are untested, and on ten faces of other crystals ionisation energies were on average 0.8 eV too low in r²SCAN and 0.4 eV off in HSE06, and up to 1.7 and 1.1 too low."}, "notes": ["The slab was started in the crystal's magnetic order, and no other was tried at the face.", "The band edges given are the crystal's own.", "The surface stress is rough: in our test on one face of a metal, it went from 0.8 to 1.9 N/m with the mesh and the thickness.", "The moments are sizes, for each element's outermost atoms, however deep those lie. Each is within a sphere whose radius is about 0.4 of its atom's shortest bond, so a change in that bond at the face changes the value by that alone.", "The cut breaks 18.6 Sr–O (2.60 to 2.82 Å), 9.3 Ru–O (2.00 to 2.06 Å) and 2.3 Ru–Ru (2.48 Å) bonds per nm², for the two new faces together.", "The slab's two sides differ, so its energy and stress are their means, and any pair of numbers is in the order of the terminations.", "The slab's atoms weren't shaken in DFT, so any distortion that orders the orbitals at the face may have been missed. In our tests with a U on six faces whose ions have a choice of orbitals, shaking lowered two surface energies, by 12 and 23%.", "The slab is bare and stoichiometric. A learned potential (PET-OMat) chose its cut and starting positions, from which r²SCAN relaxed it, with its middle held. A reconstruction may have been missed.", "The remaining notes are on the crystal's structure and ground state.", "r²SCAN can choose the wrong magnetic order, or give one to a crystal that really has none."], "caution": "Some of these results are doubtful; see the notes after them.", "values": {"mean_surface_energy_J_per_m2": 1.15, "ionisation_energy_eV": [3.87, 4.93], "electron_affinity_eV": [3.75, 4.8], "ionisation_energy_hse06_eV": [5.01, 5.53], "electron_affinity_hse06_eV": [3.84, 4.36], "work_function_eV": [3.87, 4.92], "mean_tensile_surface_stress_averaged_over_directions_N_per_m": 0.8, "outer_atoms_move_out_from_slab_middle_A": [{"Ru": -0.56}, {"O": {"least": -0.24, "greatest": -0.02}}], "moment_within_spheres_of_topmost_atoms_μB": [{"Ru": 0.74}, {"Ru": 0.19}], "their_moment_within_spheres_in_the_crystal_μB": [{"Ru": 0.91}, {"Ru": 0.62}]}, "measured": ["Measured on SrRuO3 (Pnma): work function 5.3 eV.", "Measured on SrRuO3 (perovskite, Pnma): work function 5.2 eV.", "Measured on SrRuO3 (Pnma): work function 5.3 eV (approximate value).", "Measured on SrRuO3 (Pnma): work function 4.95 eV."], "structure": {"cell": {"a": 9.698, "b": 5.607, "c": 7.668, "beta": 113.41}, "sites": [["Sr", "2a", 0, 0, 0], ["Sr", "2a", 0.1979, 0, 0.6389], ["Sr", "2a", 0.42, 0, 0.2804], ["Ru", "2a", 0.5797, 0, 0.7977], ["Ru", "2a", 0.7222, 0, 0.1471], ["Ru", "2a", 0.8164, 0, 0.4994], ["O", "2a", 0.5025, 0, 0.004], ["O", "2a", 0.6497, 0, 0.5942], ["O", "2a", 0.9411, 0, 0.3426], ["O", "4b", 0.1999, 0.2475, 0.3148], ["O", "4b", 0.2358, 0.2629, 0.9587], ["O", "4b", 0.4316, 0.2573, 0.6811]], "relaxed_in": "r²SCAN", "starting_structure": "a calculated one from the Open Quantum Materials Database", "slab": {"atoms": 90, "thickness_A": 26.7, "surface_cell": {"a": 5.61, "b": 7.67, "gamma": 90.0}}}, "ground_state": {"method": "r²SCAN", "program": "dft", "energy_above_hull_meV_per_atom": 51, "magnetic_order": "antiferromagnetic"}, "notes_on_the_results": {"notes": ["Relaxing moves O atoms by up to 1.9 Å, so the values are of a face that has rearranged, and may no longer end as it was cut.", "The slab has no gap. That may be because its faces have states of their own or charge passes between them, but also because its d or f electrons have filled other orbitals than in the crystal, so all its values are doubtful.", "HSE06 was run on a mesh that is coarse for a slab with no gap, so its band edges are less sure.", "The remaining notes are on the crystal's structure and ground state.", "The crystal's relaxation began in space group R-3m with 15 atoms in the primitive cell, and didn't keep that symmetry.", "The crystal lies 51 meV per atom above another structure of this formula, one from the Materials Project in space group Pnma.", "Against the structure on which the magnetic orders were first compared, the lowest one's relaxation strains the crystal by up to 2.0% and shifts atoms by up to 0.52 Å.", "Without a U, the gap in r²SCAN of a compound with moments on an open d shell can be several times too narrow.", "The ground state leaves out spin–orbit coupling, which is strong on Ru, and can change or remove the moments, and with them the order and any gap."]}, "run_times": {"this_property": ["The learned potential PET-OMat, first guess at the structure, which DFT may not use (30 atoms): 9 s on 4 vCPUs (AMD EPYC).", "The learned potential PET-OMat, screening and relaxations of candidate slabs, 4 runs: from 91 s (at most 96 atoms, 1 face) to 6.4 min (at most 200 atoms, 4 faces) on 16 vCPUs (AMD EPYC), summing to 15 min.", "r²SCAN single point, 17 runs (spin-polarised): from 36 s (30 atoms, 80 k-points) to 17 min (90 atoms, 80 k-points, cell with vacuum) on 16 vCPUs (AMD EPYC), summing to 93 min.", "r²SCAN single point, 4 runs (150 atoms, 40 k-points, spin-polarised, cell with vacuum): 10 to 30 min each on 32 vCPUs, summing to 65 min.", "r²SCAN relaxation in a fixed cell, 7 runs (spin-polarised, cell with vacuum): from 2.2 min (90 atoms, 8 k-points, 6 steps) to 15 min (90 atoms, 35 k-points, 8 steps) on 16 vCPUs, summing to 45 min.", "r²SCAN relaxation in a fixed cell, 2 runs (150 atoms, spin-polarised, cell with vacuum): 8.3 min (20 k-points, 5 steps) and 8.7 min (21 k-points, 6 steps) on 32 vCPUs (AMD EPYC).", "r²SCAN single point with band energies (150 atoms, 40 k-points, bands at 17 k-points, spin-polarised, cell with vacuum): 20 min on 32 vCPUs (Intel Xeon).", "r²SCAN single point with band energies, 2 runs (30 atoms, bands at 1 k-point, spin-polarised): 20 s (24 k-points) and 27 s (48 k-points) on 16 vCPUs (AMD EPYC).", "HSE06 single point with band energies (30 atoms, 24 k-points, bands at 2 k-points, spin-polarised): 2.1 min on 16 vCPUs (AMD EPYC).", "HSE06 single point (90 atoms, 6 k-points, spin-polarised, cell with vacuum): 8.0 min on 32 vCPUs (AMD EPYC).", "HSE06 single point, 2 runs (spin-polarised, cell with vacuum): 14 min (60 atoms, 12 k-points) and 28 min (90 atoms, 8 k-points) on 16 vCPUs (AMD EPYC).", "Together these used 111 vCPU-hours.", "These runs were for 3 cuts of its faces together."]}}